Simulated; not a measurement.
{"formula": "LaCoIrGe2", "space_group": "I-4m2", "property": "magnetic ground state among collinear orders", "method": {"name": "r²SCAN", "program": "dft", "known_error": "On metals of V to Ni other than oxides and halides in our tests, it told rightly whether a magnet has a net moment or is an antiferromagnet in 82 of 96, made strong magnets' net moments 14% too large on average, and gave moments to 13 of 22 that have no magnetic order. Its competing phases and elements may have used any of our builds. Put on one zero, their energies agreed within 0.13 meV per atom in nine of ten, but about one magnetic run in fifty ended in another state."}, "notes": ["The moments are spins alone, and a site's is that within a sphere whose radius is about 0.4 of its atom's shortest bond.", "The values with spin–orbit coupling rest on a further run, with no atom moved and the spins started along c. All the others leave it out.", "r²SCAN puts the magnetic metals Cr, Fe and Co too low in energy beside many of their compounds, so one that has been made can seem unstable, most of all where that element is among its competing phases.", "Plain r²SCAN's moments in the antiferromagnetic metals that we tested were about right where the measured ones are large, but 1 to 2 μB too high where those are about 2 μB or less. Plain r²SCAN also gives moments, small or large, to many metals that have no magnetic order."], "caution": "Some of these results are doubtful; see the notes after them.", "values": {"magnetic_order": "antiferromagnetic", "kind_of_order_is_decided_in_this_method": true, "net_moment_μB_per_formula_unit": 0.0, "site_moments_μB": {"Co": [1.27, -1.27]}, "with_spin_orbit": {"sizes_of_spin_moments_μB": {"Co": 1.27}}, "without_it_on_the_same_k_points": {"sizes_of_spin_moments_μB": {"Co": 1.28}}, "list_of_orders": [{"order": "the ground state's order (spins opposed in all of the Co–Co pairs at 4.22 Å, half at 5.94 Å and none at 5.97 Å)", "energy_meV_per_magnetic_atom": -39}, {"order": "spins opposed in none of the Co–Co pairs at 4.22 Å, all at 5.94 Å and none at 5.97 Å", "energy_meV_per_magnetic_atom": -15.1}, {"order": "parallel spins", "energy_meV_per_magnetic_atom": 0}, {"order": "spins opposed in half of the Co–Co pairs at 4.22 Å, half at 5.94 Å and all at 5.97 Å", "energy_meV_per_magnetic_atom": 43}]}, "structure": {"cell": {"a": 4.219, "c": 10.268}, "sites": [["La", "2a", 0, 0, 0], ["Co", "2c", 0, 0.5, 0.25], ["Ir", "2d", 0, 0.5, 0.75], ["Ge", "4e", 0, 0, 0.3667]], "relaxed_in": "r²SCAN", "starting_structure": "a calculated one from the Alexandria database"}, "ground_state": {"method": "r²SCAN", "program": "dft", "energy_above_hull_meV_per_atom": 26}, "notes_on_the_results": {"notes": ["By their coarse meshes of k-points, the list's energies can be several meV off.", "Spins are opposed in all of the Co–Co pairs at 4.22 Å and in half at 5.94 Å. The spins form alternating (110) layers, 3.0 Å apart. Only some starts reach its moments, and DFT often gives such a metal moments that the real one lacks, so this one's may not be real.", "This is the lowest state found from 11 collinear starts. The list's distances and energies, per Co, are from rougher runs with fewer k-points, on one structure close to the final one. With the two compared states relaxed and with the full k-points, this state lies 38 meV per Co below parallel spins.", "Parallel spins gain 30 meV per Co over the state without moments, to which they first led, when they are relaxed from the opposed order's symmetrised structure and larger moments. That shifts atoms by up to 0.03 Å, and the gain includes any tilts or other moves that come with it. The comparison of the orders is with that state."]}}